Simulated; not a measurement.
{"series": "Reduction of Sb(V) with 2 × L, at a net charge of −1, to Sb(III), with a proton for each electron", "what_changes": "the ligand L", "about": "These values are gathered from the members' own records, and the series may have further members that aren't given here. A pair of members is compared in the methods that have both. The methods disagree on it if two put it in opposite orders, each by more than any stated margin, and it's otherwise too close to tell if one is within that margin. Signs are counted likewise. A percentage is null where the mean size is within the margin. Agreement between methods doesn't show that they're right.", "quantities": [{"quantity": "standard potential against the hydrogen electrode, in V, with 12 outer waters", "methods_and_checks": ["Single points in def2-TZVPD and SMD water, with any CCSD(T) in a local approximation (DLPNO) and near its basis limit, on B3LYP-D4's structures and vibrations of the lowest forms that a learned potential proposed, at 25 °C. Any CCSD(T) has ωB97M-V's outer waters. All methods share their arrangements, which scatter by about 6 kJ/mol a solute, so small differences between members may be chance. Against 76 potentials that were measured, or follow from measured constants, ωB97M-V's values with 12 outer waters were 0.20 V off on average (34% of their mean size), with a mean error of +0.12. The other methods' average misses were: PBE0-D3(BJ) 0.19, r²SCAN-D4 0.31, CCSD(T) 0.08 (on 12). Between like-charged cases that differ only in the ion or the ligand, the 104 changes were off by 35% of their measured mean size, and 96% of the 83 of 0.2 V or more had the right sign. Within one oxidation state, the 46 changes were off by 14% of their measured mean size, and 100% of the 35 of 0.2 V or more had the right sign. The check of ωB97M-V, whose marks were 0.3 V, 50% and 85%, was passed."], "members": [{"member": "chloride", "note": "[SbCl₂(OH)₄]⁻ + 2 H⁺ + 2 e⁻ ⇌ [SbCl₂(OH)₂]⁻ + 2 H₂O.", "ωB97M-V": 0.65, "PBE0-D3(BJ)": 0.74, "r²SCAN-D4": 0.59, "CCSD(T)": 0.63}, {"member": "fluoride", "note": "[SbF₂(OH)₄]⁻ + 2 H⁺ + 2 e⁻ ⇌ [SbF₂(OH)₂]⁻ + 2 H₂O.", "ωB97M-V": 0.49, "PBE0-D3(BJ)": 0.56, "r²SCAN-D4": 0.41, "CCSD(T)": 0.42}], "agreement": {"margin": 0.05, "all methods": {"on_each_member's_sign": {"agree": 2, "disagree": 0}, "on_each_pair's_order": {"agree": 1, "disagree": 0}}, "PBE0-D3(BJ) against ωB97M-V": {"on_each_member's_sign": {"agree": 2, "disagree": 0}, "on_each_pair's_order": {"agree": 1, "disagree": 0}, "mean_difference": 0.08, "mean_absolute_difference_as_percent_of_the_mean_size": 14.0, "mean_absolute_difference_in_changes_between_members_as_percent_of_their_mean_size": 12.5}, "r²SCAN-D4 against ωB97M-V": {"on_each_member's_sign": {"agree": 2, "disagree": 0}, "on_each_pair's_order": {"agree": 1, "disagree": 0}, "mean_difference": -0.07, "mean_absolute_difference_as_percent_of_the_mean_size": 12.3, "mean_absolute_difference_in_changes_between_members_as_percent_of_their_mean_size": 12.5}, "CCSD(T) against ωB97M-V": {"on_each_member's_sign": {"agree": 2, "disagree": 0}, "on_each_pair's_order": {"agree": 1, "disagree": 0}, "mean_difference": -0.045, "mean_absolute_difference_as_percent_of_the_mean_size": 7.9, "mean_absolute_difference_in_changes_between_members_as_percent_of_their_mean_size": 31.2}}}, {"quantity": "standard potential against the hydrogen electrode, in V, with no outer waters", "methods_and_checks": ["Single points in def2-TZVPD and SMD water, with any CCSD(T) in a local approximation (DLPNO) and near its basis limit, on B3LYP-D4's structures and vibrations of the lowest forms that a learned potential proposed, at 25 °C. Each species' form was chosen by ωB97M-V, allowing for outer waters, and so needn't be its lowest without them, or in another method. Against 76 potentials that were measured, or follow from measured constants, ωB97M-V's values with no outer waters were 0.47 V off on average (83% of their mean size), with a mean error of +0.43. The other methods' average misses were: PBE0-D3(BJ) 0.36, r²SCAN-D4 0.27, LC-ωPBE-D3(BJ) 0.44, CCSD(T) 0.29 (on 12). Between like-charged cases that differ only in the ion or the ligand, the 104 changes were off by 29% of their measured mean size, and 99% of the 83 of 0.2 V or more had the right sign. Within one oxidation state, the 46 changes were off by 18% of their measured mean size, and 100% of the 35 of 0.2 V or more had the right sign. The check of ωB97M-V, whose marks were 0.3 V, 50% and 85%, was missed."], "members": [{"member": "chloride", "note": "[SbCl₂(OH)₄]⁻ + 2 H⁺ + 2 e⁻ ⇌ [SbCl₂(OH)₂]⁻ + 2 H₂O.", "ωB97M-V": 0.76, "PBE0-D3(BJ)": 0.78, "r²SCAN-D4": 0.64, "LC-ωPBE-D3(BJ)": 0.67, "CCSD(T)": 0.73}, {"member": "fluoride", "note": "[SbF₂(OH)₄]⁻ + 2 H⁺ + 2 e⁻ ⇌ [SbF₂(OH)₂]⁻ + 2 H₂O.", "ωB97M-V": 0.53, "PBE0-D3(BJ)": 0.56, "r²SCAN-D4": 0.41, "LC-ωPBE-D3(BJ)": 0.46, "CCSD(T)": 0.46}], "agreement": {"margin": 0.05, "all methods": {"on_each_member's_sign": {"agree": 2, "disagree": 0}, "on_each_pair's_order": {"agree": 1, "disagree": 0}}, "PBE0-D3(BJ) against ωB97M-V": {"on_each_member's_sign": {"agree": 2, "disagree": 0}, "on_each_pair's_order": {"agree": 1, "disagree": 0}, "mean_difference": 0.025, "mean_absolute_difference_as_percent_of_the_mean_size": 3.9, "mean_absolute_difference_in_changes_between_members_as_percent_of_their_mean_size": 4.3}, "r²SCAN-D4 against ωB97M-V": {"on_each_member's_sign": {"agree": 2, "disagree": 0}, "on_each_pair's_order": {"agree": 1, "disagree": 0}, "mean_difference": -0.12, "mean_absolute_difference_as_percent_of_the_mean_size": 18.6, "mean_absolute_difference_in_changes_between_members_as_percent_of_their_mean_size": 0.0}, "LC-ωPBE-D3(BJ) against ωB97M-V": {"on_each_member's_sign": {"agree": 2, "disagree": 0}, "on_each_pair's_order": {"agree": 1, "disagree": 0}, "mean_difference": -0.08, "mean_absolute_difference_as_percent_of_the_mean_size": 12.4, "mean_absolute_difference_in_changes_between_members_as_percent_of_their_mean_size": 8.7}, "CCSD(T) against ωB97M-V": {"on_each_member's_sign": {"agree": 2, "disagree": 0}, "on_each_pair's_order": {"agree": 1, "disagree": 0}, "mean_difference": -0.05, "mean_absolute_difference_as_percent_of_the_mean_size": 7.8, "mean_absolute_difference_in_changes_between_members_as_percent_of_their_mean_size": 17.4}}}]}